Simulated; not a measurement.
{"film": "Rh", "face": "Rh(100)", "precursor": "[RhCl(PF3)2]2", "co_reactants": ["CH3OH"], "about": "A calculated cycle of thermal atomic layer deposition (ALD), in growth on one face of the film itself, so it says nothing of nucleation on another material. Its values are calculated, and use a measurement only where they say so. The precursor and the process may never have been tried, and volatility wasn't calculated. * marks an adsorbed species, (g) a gas and (s) a solid. Formulas show which atoms are joined, and no multiple bonds.", "caveat": "In rev-vdW-DF2's tests of this slab with Cl, CO and an adatom, a finer k-mesh than the energies' moved an energy of adsorption by up to 0.01 eV (0.6%), a wider cell (where the site was the same) by 0.007 eV (0.4%), and more held layers by 0.02 eV (1.1%), where the percentages are of those energies' mean size.", "series": ["Thermal ALD on Rh(100) with CH3OH, in which the metal's precursor changes", "Thermal ALD on Rh(100) from [RhCl(PF3)2]2, in which the co-reactant changes", "Thermal ALD from [RhCl(PF3)2]2 and CH3OH, in which the film or its face changes"], "conditions": "[RhCl(PF3)2]2 at 10 Pa for 2 s, then CH3OH at 100 Pa for 10 s, each followed by 5 s in vacuum. Single RhCl(PF3)2 units are in equilibrium with larger molecules, which are taken to land as such units with no barrier.", "method": {"slab": "The slab was cut from the crystal at rev-vdW-DF2's lattice (a = 3.811 Å), and is 7.6 Å thick, with its lowest 60% of atoms held. In rev-vdW-DF2 its surface energy is 14% above that of the lowest face that was tried, (111).", "dft": "Plane-wave PAW DFT in our DFT code. Each adsorbed fragment and each step was calculated alone on a slab about 11 to 14 Å wide. Learned potentials proposed poses and paths, and rev-vdW-DF2 gave the structures and the adsorbates' harmonic vibrations. r²SCAN+rVV10, optB88-vdW and RPBE are single points on those. optB88-vdW is close kin to rev-vdW-DF2, so their agreement shows little. RPBE has no dispersion, and can leave a molecule unbound on those structures, which acts as a false barrier to its landing, so its kinetics means little for bulky precursors.", "network": "The steps were listed by rule: the loss of each ligand, the scissions of small fragments, chosen transfers of H and of ligands, and the ways to volatile products. A step outside that list may be faster. A metal complex or silane that any of our cycles doses is taken only in the pose in which it lands, even where a step makes it on the face. Some have a form that is lower by 0.2 to about 2 eV, so such a step can be far too slow. No step here joins C* to C2*, which can matter. ", "rates": "Harmonic transition-state theory, on the adsorbates' own modes less a saddle's lowest, with those under 50 cm⁻¹ raised to that, and ideal gases with their full entropy. There's no tunnelling, and equivalent paths count once. Diffusion and a molecule's landing in its adsorbed state are assumed to have no barrier. An atom joins or leaves a solid, with no barrier, as a bare adatom. On a flat face a lone one usually lies well above the solid, so the last ligand may leave more easily at a real step or island. A metal atom can also do so with one of the face's O, as at a kink, and in a further run with one halogen. Either can give etching, which may or may not be real. Where DFT's layers of a compound film's own elements, or of Al or Zn, gather into islands, atoms also pass straight between those and the solids, which can speed etching as well as growth, though a step's values are a lone adatom's. Other atoms first have to leave theirs.", "simulation": "Our own mean-field rate equations, with 15 sites a nm² and nothing fitted to measurements, ran from the clean face for up to 100 cycles. Residues can go on building up for thousands, so even a growth that isn't marked as still changing may later fall, or stop. By-products never return, one with a metal, Si or B but no C or H leaves no faster than its vapour pressure in that functional allows (where it isn't also a reactant, and the calculated solids and 100 Pa of O2 can make it up; RPBE's is often many powers of ten above the others', and can give false etching), and the face keeps its structure. In a cycle, residues stay on top and block the face, and a solid that their chemical potentials favour is only noted. The precursor was also run by itself, on the steps that all its cycles on this face share, and once more with its metal's carbides, nitrides, oxides and phosphides free to grow and one atomic layer of the film within reach. Any carbon of its own can also become graphite, with no barrier, in a third such run, and in no other. In those three its own O, and its N except on a nitride, are crowded as its other fragments are. No other solid has a surface of its own, so the model can miss the growth of an oxide that ends a real window. The cycles ended sooner only where they repeated exactly, or were very slow to integrate. Any others are marked as still changing if their deposit varied by over 5% plus 0.005 atoms a nm² in the last 30, unless they swing. A swing's mean can depend on the time steps. Bare foreign adatoms that are under 1e-20 a site name no solid, unless the face also holds islands of them, or bare carbon chains. A gas whose solids weren't calculated is assumed to have another halide's vapour pressure: RhCl3 takes RhI3's. In rev-vdW-DF2 at 300 °C, 37 pairs of one metal's like chlorides, bromides and iodides, of which at least one was under 100 Pa, differed by a mean 0.8 powers of ten (6% of the free energy of vaporisation), and Mo's and Rh's fluorides by up to 4.", "crowding": "A fragment's binding weakens as in DFT's layers of it, or of one with the same two or more atoms other than H, and steeply beyond the densest, which a small cell can make too sharp for a large ligand. Any other, and NH3, is raised by the layer's spreading pressure times its van der Waals footprint, and if it's volatile by at most its binding. Any attraction in DFT's layers is left out, unless single atoms gather into islands. A gas with a calculated vapour pressure counts as volatile above 1e-4 Pa, a sharp switch that can itself start or stop the growth. Only this cycle's own layers lend their curves, so another cycle on this face may crowd the same fragment differently. A molecule that may lie on top of the layer takes almost no room, so one that evaporates slowly can pile up past a layer. A metal complex's saddle is raised as its reactants are, and any other by the mean of its two sides. There are no hydrogen bonds between unlike species, so NH3 and H2O are hindered too much. In 5678 of our rev-vdW-DF2 calculations of a fragment or a saddle in a layer of another, made after this rule was chosen, the mean rise was 0.52 eV, and 0.80 eV by this rule, whose mean error was 0.50 eV (77% of the rises' mean size). 40% of those layers were of O, CO, Cl or F, and 75% on pure metals. A full layer can jam, since a step's products need their whole size in it, which can give a false lack of growth. Growth can be very sensitive to those sizes: making one residue 7% smaller cut one cycle's a hundredfold, and giving fragments that differ only in H their own sizes, in place of one, moved some onsets by over 200 K, in several functionals alike. The model also assumes that H crowds only H, that bare metal atoms crowd only each other, that a co-reactant's own O, N, halogen, Si, B, Al or Zn species crowd only each other (but for O beside a halide or oxide precursor), and that all the rest crowd each other. In DFT's layers those groups do crowd each other. The assumption stands in for a real layer's defects and for reactions on top of it, so the groups' amounts can add up to more than a real face holds. One further run has a single group."}, "checks_against_measurements": ["This model missed our pass mark against published processes (70% of each outcome right, and temperatures within 50 K, better than guessing their median and 75% in order). So did an earlier version, whose cases guided its changes. It ran at its own doses, on flat faces, and is fitted to no case, but wasn't built blind to any. Growth counted, self-limited or not, at any temperature that the paper tried, unless one foreign solid stayed favoured. The figures are rev-vdW-DF2's. Its new cases are too few for a pass. Of 6 processes that grew the metal, it grew it in 3, but all of those are just old cases with one more dose. In 6 that grew an oxide or a nitride, it grew no metal, but nothing else either. For 7 precursors, its temperatures of decomposition were a mean 219 K from the published ones (42% of the absolute temperature; +162 K with its sign), or 120 K (23%; +40 K) if their carbon can become graphite, against 85 K for guessing their median. Many of the published ones are only upper bounds, and one is disputed. On the old cases, which are no test of the changes, it grew the metal in 19 of the 24 that did (RPBE in 4, and rev-vdW-DF2 in 2 if every adsorbate crowds every other), and wrongly in 3 of the 11 that didn't. It was off by 78 K (16%; +58 K) in 18 lowest reported temperatures of growth, against 47 K for guessing, and by 267 K (50%; +255 K) in 8 of decomposition, or 126 K (24%; +37 K) with graphite, against 86 K. Temperatures outside 50 to 650 °C count as those ends, and without graphite 9 of the 15 precursors didn't decompose below 650 °C. Most of the processes that grew the metal burn the ligands of Ru, Rh or Ir, and none confirms the model's growth from a chloride, or of a silicide or an aluminide.", "The model also missed our pass mark on published processes for Co, Cu, Ni, Pt, W and four nitrides, with no silicide or aluminide among them. They were listed beforehand, but the model was then changed after runs on closely related cycles, and a few weren't calculated. In rev-vdW-DF2 it grew the metal in 13 of 15 that did (7 if every adsorbate crowds every other, and 4 in RPBE), though two of those were only a Cu precursor's own decomposition. The count stayed at 13 until more of nitrogen's steps were added, which made it 14, but that came after these results had been seen, so the gain is no test. It grew the metal in just 2 of 12 more that had been set aside as poorer tests. It grew a conducting nitride in 2 of 10 that did, and only from 450 °C. Of 28 that gave an oxide, another nitride or nothing, it wrongly grew the conductor in 11 (4 with that crowding), and nothing in 14. With O₂ or O₃ as the only co-reactant, all 12 processes of Co, Cu, Ni and W really gave oxides, but it gave the metal in 7. It was off by a mean 122 K (23% of the absolute temperature; +89 K with its sign) in 11 lowest reported temperatures of growth, most of all on the nitrides, against 79 K for guessing their median. In 11 temperatures of decomposition, many only bounds and none on Cu or Ni, it was off by 264 K (51%; +264 K), or 135 K (26%; +84 K) with graphite, against 66 K. Those figures count as 650 °C the 2 that didn't grow below that, and the 7 that didn't decompose (1 with graphite).", "Against the tabulated enthalpies of 26 whole reactions of 12 precursors (halides, carbonyls and RuO₄), for each molecule of precursor, the mean absolute error was 1.57 eV (47% of the mean size) in rev-vdW-DF2, 1.59 (47%) in r²SCAN+rVV10, 1.94 (57%) in optB88-vdW and 1.76 (52%) in RPBE. Every one was too far uphill in every method, so the methods' spread doesn't show this error. VASP repeated three of them in all but RPBE, and was a further 0.05 to 0.36 eV uphill (2% to 13% of the error). In rev-vdW-DF2, 93 differences between them of over 0.3 eV (5.1 on average) were 15% off, and 95% had the right sign. So rev-vdW-DF2 missed our pass mark (0.5 eV and 15%). For 3 that burn two precursors' ligands, the mean absolute error was 5.53 eV (8.9% of the mean size) in rev-vdW-DF2, 4.46 (7.1%) in r²SCAN+rVV10, 5.67 (9.1%) in optB88-vdW and 4.88 (7.8%) in RPBE. So rev-vdW-DF2 missed our pass mark (the same).", "Against 15 barriers of small molecules on Ru, Rh, Ir and NiAl, derived from measurements (three are those of functionals that match molecular beams, one of them RPBE), the mean absolute error was 0.41 eV (46% of the mean size) in rev-vdW-DF2, 0.50 (55%) in r²SCAN+rVV10, 0.35 (39%) in optB88-vdW and 0.16 (18%) in RPBE. On average rev-vdW-DF2 put the 7 from the gas 0.56 eV (77%) too low, the 5 splittings on the surface 0.29 eV (31%) too low and the 3 recombinations 0.28 eV (22%) too high. In rev-vdW-DF2, 29 differences between them of over 0.2 eV (0.87 on average) were 58% off, and 86% had the right sign. So rev-vdW-DF2 missed our pass mark (0.2 eV and 25%, with differences under 50% off and 85% right in sign). RPBE met it. Trends between faces are barely tested. No measured case had a halogen, a precursor or a large ligand, or was on Mo or a silicide.", "Against 9 binding energies of H, O and small molecules on Ru, Rh and Ir, derived from measurements, the mean absolute error was 0.33 eV (29% of the mean size) in rev-vdW-DF2, 0.49 (43%) in r²SCAN+rVV10, 0.33 (29%) in optB88-vdW and 0.29 (25%) in RPBE. In rev-vdW-DF2, all of them were too strong. RPBE's error is mostly that of NH₃ and two alkanes, which it binds too weakly or not at all. In rev-vdW-DF2, 7 differences between them of over 0.2 eV (0.61 on average) were 25% off, and 100% had the right sign. So rev-vdW-DF2 missed our pass mark (0.2 eV and 25%, with differences under 50% off and 85% right in sign). Trends between faces are barely tested. No measured case had a halogen, a precursor or a large ligand, or was on Mo or a compound."], "this_network": {"fragments": 55, "steps": {"with a saddle": 72, "with no saddle on their lowest proposed path": 4, "with an estimated top": 2, "dropped, since a fragment of theirs falls apart by itself": 4}, "layers": 14}, "how_steps_are_given": "Each functional's list is the reaction energy and the barrier (electronic, in eV), and log10 of the rate constant per second at 200, 300 and 400 °C. All are for the bare face, and count from reactants that lie apart, so crowding changes them. A rate is the constant times each reactant's coverage, and a landing's is for one site at its dose's pressure. The bonds and the prefactor are rev-vdW-DF2's, and the prefactor goes with the electronic barrier at 300 °C. The lists of fastest steps rank only scissions, chosen transfers and desorption, and not additions or most other reverse steps, which may be faster.", "cycle": {"simulation": "rev-vdW-DF2's at 225 °C", "outcome": "self-limited growth", "its last cycle's balance for each Rh atom, to two figures, without traces but with side reactions, which an endless supply of gas can make huge": "0.43 [RhCl(PF3)2]2(g) + 0.14 RhCl(PF3)2(g) + 5.1 CH3OH(g) → Rh(s) + 2 PF3(g) + 5.1 CO(g) + 9.7 H2(g) + HCl(g)", "route": "One closed route along that cycle's net flows, for one unit of Rh. Others run beside it, so its net reaction needn't be the balance.", "net": {"reaction": "1/2 [RhCl(PF3)2]2(g) + 1/4 CH3OH(g) → Rh(s) + 2 PF3(g) + 1/4 CO(g) + HCl(g)", "electronic energy, and free energy at 200, 300 and 400 °C with each gas at 1 bar, in eV": {"rev-vdW-DF2": [1.45, -0.65, -1.04, -1.41], "r²SCAN+rVV10": [2.07, -0.03, -0.41, -0.79], "optB88-vdW": [1.5, -0.6, -0.98, -1.36], "RPBE": [1.27, -0.83, -1.22, -1.59]}, "agreement": "The functionals agree on the sign at 300 °C, where they differ by up to 0.81 eV, or 89% of its mean size.", "by_other_methods": {"about": "Enthalpy at 298 K, partly from measurement. The gases and the solid's free atoms are in each method, in Gaussians, with rev-vdW-DF2's vibrations. The atoms condense by their elements' measured enthalpies of sublimation (CRC Handbook, 2000), and a compound forms from its elements in rev-vdW-DF2. It has no spin–orbit coupling, whose lowering of a heavy atom would put deposition further downhill. No rate or simulation uses it. Against the tabulated enthalpies of 12 reductions of gaseous halides and oxides by H₂, the mean absolute error was 0.46 eV (20% of the mean size) in ωB97M-V, 0.55 (23%) in ωB97M(2) and 0.35 (15%) in CCSD(T). So ωB97M-V missed our pass mark (0.5 eV and 15%). On the 26 reactions by which the slabs' methods were checked, the mean absolute error was 0.72 eV (21% of the mean size) in ωB97M-V, 0.85 (25%) in ωB97M(2) and 0.32 (9.4%) in CCSD(T). On the 3 that burn ligands, the mean absolute error was 1.68 eV (2.7% of the mean size) in ωB97M-V, 1.68 (2.7%) in ωB97M(2) and 0.32 (2.1%) in CCSD(T) (on the 1 that gave a value). No scored case had Rh or Ir.", "enthalpy_at_25_°C_eV": {"ωB97M-V": 0.89, "ωB97M(2)": 1.42}}}, "doses": [{"dose": "[RhCl(PF3)2]2", "sum": "1/2 [RhCl(PF3)2]2(g) → Rh(s) + 2 PF3(g) + Cl*", "steps": [{"step": "[RhCl(PF3)2]2(g) → 2 RhCl(PF3)2*", "times": "1/2", "rev-vdW-DF2": [-5.56, 0.0, 3.5, 3.5, 3.4], "r²SCAN+rVV10": [-6.58, 0.0, 3.5, 3.5, 3.4], "optB88-vdW": [-5.61, 0.0, 3.5, 3.5, 3.4], "RPBE": [-2.56, 0.0, 3.5, 2.3, 0.3]}, {"step": "RhCl(PF3)2* → RhCl(PF3)* + PF3*", "rev-vdW-DF2": [-0.25, 0.05, 11.5, 11.6, 11.6], "r²SCAN+rVV10": [-0.18, 0.07, 11.3, 11.4, 11.5], "optB88-vdW": [-0.24, 0.05, 11.4, 11.5, 11.6], "RPBE": [-0.47, 0.07, 11.2, 11.3, 11.4], "bonds_at_the_saddle": "Rh–P 3.25 Å", "log10_prefactor": 12.0}, {"step": "RhCl(PF3)* → RhCl* + PF3*", "rev-vdW-DF2": [-0.11, 0.12, 11.2, 11.4, 11.5], "r²SCAN+rVV10": [-0.1, 0.0, 12.4, 12.4, 12.4], "optB88-vdW": [-0.12, 0.14, 11.0, 11.2, 11.4], "RPBE": [-0.28, 0.34, 8.9, 9.5, 9.9], "bonds_at_the_saddle": "Rh–F 2.54 Å", "log10_prefactor": 12.5}, {"step": "PF3* → PF3(g)", "times": "2", "rev-vdW-DF2": [1.85, 1.85, -2.3, 0.9, 3.2], "r²SCAN+rVV10": [2.31, 2.31, -7.2, -3.1, -0.3], "optB88-vdW": [1.85, 1.85, -2.3, 0.9, 3.1], "RPBE": [1.27, 1.27, 3.9, 6.1, 7.5], "log10_prefactor": 17.2}, {"step": "RhCl* → Rh* + Cl*", "rev-vdW-DF2": [-0.23, 0.17, 10.5, 10.8, 11.0], "r²SCAN+rVV10": [-0.38, 0.08, 11.5, 11.7, 11.7], "optB88-vdW": [-0.2, 0.17, 10.5, 10.8, 11.0], "RPBE": [0.12, 0.41, 8.0, 8.7, 9.3], "bonds_at_the_saddle": "Rh–Cl 2.54 Å", "log10_prefactor": 12.3}, {"step": "Rh* → Rh(s)", "reaction_energy_eV": {"rev-vdW-DF2": -0.83, "r²SCAN+rVV10": -0.84, "optB88-vdW": -0.76, "RPBE": -0.67}}]}, {"dose": "CH3OH", "sum": "1/4 CH3OH(g) + Cl* → 1/4 CO(g) + HCl(g)", "steps": [{"step": "CH3OH(g) → CH3OH*", "times": "1/4", "rev-vdW-DF2": [-0.67, 0.0, 5.2, 5.1, 5.1], "r²SCAN+rVV10": [-0.83, 0.0, 5.2, 5.1, 5.1], "optB88-vdW": [-0.71, 0.0, 5.2, 5.1, 5.1], "RPBE": [-0.08, 0.0, 2.6, 2.7, 2.8]}, {"step": "CH3OH* → CH3O* + H*", "times": "1/4", "rev-vdW-DF2": [-0.36, 0.46, 9.4, 9.9, 10.3], "r²SCAN+rVV10": [-0.49, 0.46, 9.4, 9.9, 10.3], "optB88-vdW": [-0.35, 0.52, 8.9, 9.5, 9.9], "RPBE": [-0.13, 0.68, 7.1, 8.0, 8.6], "bonds_at_the_saddle": "O–H 1.33 Å", "log10_prefactor": 14.0}, {"step": "CH3O* → HCHO* + H*", "times": "1/4", "rev-vdW-DF2": [-0.36, 0.51, 8.5, 9.2, 9.7], "r²SCAN+rVV10": [-0.49, 0.47, 8.9, 9.5, 10.0], "optB88-vdW": [-0.22, 0.6, 7.6, 8.4, 9.1], "RPBE": [-0.09, 0.67, 6.8, 7.8, 8.5], "bonds_at_the_saddle": "C–H 1.60 Å", "log10_prefactor": 13.7}, {"step": "HCHO* → HCO* + H*", "times": "1/4", "rev-vdW-DF2": [-0.58, 0.1, 12.7, 12.8, 12.8], "r²SCAN+rVV10": [-0.64, 0.08, 12.9, 12.9, 13.0], "optB88-vdW": [-0.56, 0.13, 12.4, 12.5, 12.6], "RPBE": [-0.56, 0.11, 12.6, 12.7, 12.8], "bonds_at_the_saddle": "C–H 1.50 Å", "log10_prefactor": 13.7}, {"step": "HCO* → CO* + H*", "times": "1/4", "rev-vdW-DF2": [-0.65, 0.51, 9.2, 10.0, 10.6], "r²SCAN+rVV10": [-0.66, 0.45, 9.8, 10.5, 11.0], "optB88-vdW": [-0.65, 0.56, 8.7, 9.6, 10.2], "RPBE": [-0.87, 0.5, 9.4, 10.1, 10.7], "bonds_at_the_saddle": "C–H 1.43 Å", "log10_prefactor": 14.5}, {"step": "CO* → CO(g)", "times": "1/4", "rev-vdW-DF2": [2.12, 2.12, -6.1, -2.3, 0.3], "r²SCAN+rVV10": [2.33, 2.33, -8.4, -4.2, -1.3], "optB88-vdW": [2.06, 2.06, -5.5, -1.8, 0.7], "RPBE": [1.66, 1.66, -1.3, 1.7, 3.7], "log10_prefactor": 16.3}, {"step": "Cl* + H* → HCl(g)", "note": "No minimum was found for HCl*, whose pieces stand for it.", "rev-vdW-DF2": [2.08, 2.08, -6.7, -2.9, -0.2], "r²SCAN+rVV10": [2.45, 2.45, -10.7, -6.2, -3.0], "optB88-vdW": [2.03, 2.03, -6.2, -2.5, 0.1], "RPBE": [1.33, 1.33, 1.3, 3.7, 5.4], "log10_prefactor": 15.4}]}]}, "competing_reactions": {"fastest_steps_of_each_reactant_and_ligand": {"RhCl(PF3)2*": [{"step": "RhCl(PF3)2* → Rh(PF3)2* + Cl*, with no saddle by assumption", "note": "Many starts of RhCl(PF3)2* fell apart as they relaxed on the learned potential PET-MAD, so the simulation lets it split and rejoin with no saddle, beside any path that has one. DFT didn't test that.", "reaction_energy_eV": {"rev-vdW-DF2": -0.36, "r²SCAN+rVV10": -0.57, "optB88-vdW": -0.26, "RPBE": 0.02}}, {"step": "RhCl(PF3)2* → RhCl(PF3)* + PF3*", "values": "as above"}, {"step": "RhCl(PF3)2* → Rh(PF3)2* + Cl*", "rev-vdW-DF2": [-0.36, 0.21, 9.9, 10.2, 10.5], "r²SCAN+rVV10": [-0.57, 0.23, 9.7, 10.1, 10.4], "optB88-vdW": [-0.26, 0.22, 9.7, 10.1, 10.4], "RPBE": [0.02, 0.21, 9.9, 10.3, 10.5], "bonds_at_the_saddle": "Rh–Cl 3.23 Å", "log10_prefactor": 12.1}, {"step": "RhCl(PF3)2* → RhCl(PF3)2(g)", "rev-vdW-DF2": [3.95, 3.95, -24.0, -16.8, -11.8], "r²SCAN+rVV10": [4.56, 4.56, -30.5, -22.2, -16.4], "optB88-vdW": [4.0, 4.0, -24.5, -17.3, -12.2], "RPBE": [2.1, 2.1, -4.3, -0.6, 2.0], "log10_prefactor": 17.9}], "CH3OH*": [{"step": "CH3OH* → CH3OH(g)", "rev-vdW-DF2": [0.67, 0.67, 9.3, 10.3, 11.1], "r²SCAN+rVV10": [0.83, 0.83, 7.6, 9.0, 9.9], "optB88-vdW": [0.71, 0.71, 8.9, 10.0, 10.7], "RPBE": [0.08, 0.08, 13.0, 13.1, 13.1], "log10_prefactor": 16.2}, {"step": "CH3OH* → CH3O* + H*", "values": "as above"}, {"step": "CH3OH* → CH2OH* + H*", "rev-vdW-DF2": [-0.23, 0.48, 8.1, 8.7, 9.1], "r²SCAN+rVV10": [-0.34, 0.43, 8.6, 9.1, 9.5], "optB88-vdW": [-0.16, 0.58, 7.0, 7.8, 8.4], "RPBE": [0.04, 0.72, 5.6, 6.6, 7.4], "bonds_at_the_saddle": "C–H 1.45 Å", "log10_prefactor": 12.9}], "PF3*": [{"step": "PF3* → PF2* + F*", "rev-vdW-DF2": [0.05, 0.91, 3.4, 5.0, 6.2], "r²SCAN+rVV10": [-0.06, 0.97, 2.8, 4.5, 5.8], "optB88-vdW": [0.11, 0.93, 3.2, 4.9, 6.1], "RPBE": [0.24, 1.09, 1.5, 3.4, 4.8], "bonds_at_the_saddle": "F–P 2.28 Å", "log10_prefactor": 13.1}, {"step": "PF3* → PF3(g)", "values": "as above"}]}, "the_precursor_alone": {"about": "One dose and purge of the precursor on the clean face at 400 °C, in rev-vdW-DF2's simulation.", "gases_given_off_less_taken_up_per_nm2": {"PF3(g)": 17, "[RhCl(PF3)2]2(g)": -2.9, "RhCl(PF3)2(g)": -2.8, "Cl2(g)": 0.82}, "left_on_each_nm2": {"Cl*": 6.9}, "doubt": "For its gases to leave at 400 °C, the model's crowding has to weaken their binding: Cl2's by at least 2.6 eV. On a real face they may stay, or react in another way.", "one_of_its_routes": "[RhCl(PF3)2]2(g) → 2 Rh(s) + 4 PF3(g) + 2 Cl*", "steps": [{"step": "[RhCl(PF3)2]2(g) → 2 RhCl(PF3)2*", "values": "as above"}, {"step": "RhCl(PF3)2* → RhCl(PF3)* + PF3*", "times": "2", "values": "as above"}, {"step": "RhCl(PF3)* → RhCl* + PF3*", "times": "2", "values": "as above"}, {"step": "PF3* → PF3(g)", "times": "4", "values": "as above"}, {"step": "RhCl* → Rh* + Cl*", "times": "2", "values": "as above"}, {"step": "Rh* → Rh(s)", "times": "2", "values": "as above"}]}, "by_thermodynamics": {"about": "Each reactant's most favourable overall reaction by itself or with the film, whatever its rate, among the calculated solids and this network's gases, by rev-vdW-DF2's free energy at 300 °C.", "[RhCl(PF3)2]2": {"reaction": "[RhCl(PF3)2]2(g) → 2 Rh(s) + 4 PF3(g) + Cl2(g)", "electronic energy, and free energy at 200, 300 and 400 °C with each gas at 1 bar, in eV": {"rev-vdW-DF2": [3.83, 0.48, -0.14, -0.76], "r²SCAN+rVV10": [5.17, 1.83, 1.2, 0.59], "optB88-vdW": [3.93, 0.59, -0.03, -0.65], "RPBE": [3.63, 0.29, -0.34, -0.95]}, "agreement": "The functionals disagree on the sign at 300 °C, where they differ by up to 1.54 eV, or 360% of its mean size."}, "CH3OH": {"reaction": "CH3OH(g) → 1/4 CO2(g) + 3/4 CH4(g) + 1/2 H2O(g)", "electronic energy, and free energy at 200, 300 and 400 °C with each gas at 1 bar, in eV": {"rev-vdW-DF2": [-0.68, -0.99, -1.04, -1.09], "r²SCAN+rVV10": [-0.7, -1.01, -1.06, -1.11], "optB88-vdW": [-0.68, -0.99, -1.04, -1.1], "RPBE": [-0.78, -1.09, -1.15, -1.2]}, "agreement": "The functionals agree on the sign at 300 °C, where they differ by up to 0.11 eV, or 10% of its mean size."}}, "decomposition_in_the_gas": {"method": "Single points in Gaussian bases in our DFT code, on PBE0-D3(BJ) structures, for the single steps that a search with the learned potential OrbMol-v2 found likeliest. Saddles have transition-state theory's rates, and bonds that break without one a ceiling, from rejoining at every collision. The rates are for 10 Pa of the vapour in 100 Pa of N2, and are forward ones alone, so less is lost where the products rejoin. Surfaces, chains and routes of several steps aren't counted, and can be far faster. Against 5 measured rates of silanes' and aluminium alkyls' eliminations at high pressure, the rates were off by a mean factor of 18.1 in ωB97M-V, 19.8 in PBE0-D3(BJ) and 86.0 in r²SCAN-D4. As free-energy barriers, in ωB97M-V, 8 differences between them of over 0.2 eV (0.68 on average) were 29% off, and 100% had the right sign. So ωB97M-V missed our pass mark (tenfold, with differences under 50% off and 85% right in sign). No transition metal's rate was checked, nor the slowing at low pressure. These rates aren't in the simulation.", "[RhCl(PF3)2]2": {"fastest_at_400_°C": "Rh2Cl2(PF3)4 → Rh2Cl2(PF3)3 + PF3", "log10 of a ceiling on the calculated channels' forward rate per second at 200, 300 and 400 °C": {"ωB97M-V": [-3.0, 1.0, 3.8], "PBE0-D3(BJ)": [-5.1, -0.7, 2.4], "r²SCAN-D4": [-7.0, -2.3, 1.1], "ωB97M(2)": [-5.8, -1.3, 1.9]}, "notes_on_the_results": {"doubts": ["The splitting of Rh2Cl2(PF3)4 isn't counted as decomposition. In ωB97M-V, under 0.1% of the formula units in 10 Pa are single RhCl(PF3)2 at 100 °C, and 0.626% at 400 °C. The total lacks their reactions with each other, and the oligomers' own channels, but for a neutral ligand's loss."]}}, "CH3OH": {"fastest_at_400_°C": "CH3OH → CH3 + OH", "log10 of a ceiling on the calculated channels' forward rate per second at 200, 300 and 400 °C": {"ωB97M-V": [-27.2, -20.1, -15.0], "PBE0-D3(BJ)": [-26.3, -19.3, -14.4], "r²SCAN-D4": [-24.5, -17.9, -13.2], "ωB97M(2)": [-27.5, -20.3, -15.2], "CCSD(T)": [-26.8, -19.7, -14.8]}}}}, "simulated_growth": {"about": "Simulated every 25 °C. Growth is the metal's atoms a nm² in the last cycle, and counts from 0.15. It's unlimited, as in chemical vapour deposition, if it's over 30 or if a dose of the precursor by itself still deposits over a quarter as much after 200 to 1,900 s of it, on the shared steps, which lack any traps or routes that this cycle's add. That deposit may then still be changing, by tenfold or more. What one reactant deposits otherwise is named at about that share, and etching is a net loss of the metal. Such rates assume an endless supply of gas. Self-limited growth needn't be saturated, since the cycle may clear the residues that stop a reactant by itself. A window is where growth is self-limited, the metal's share of the deposit is within 9 at.% of the film's, the precursor doesn't go on depositing with its residues, and no foreign solid is named. One is named only if it's favoured at the end of every dose (in unlimited growth, of the precursor's), among the elements and the incomplete set of compounds, nearly all binary, that were calculated. The face also has to hold over one atom a nm² of each of its foreign elements, even if only in whole ligands, so a solid may be favoured within a window too. Of several, the one that gains most for each of its atoms is named, though another may be more stable. All four functionals put every checked deposition from a halide, a carbonyl or RuO4 too far uphill, by about half of its enthalpy's mean size, so a lack of growth, or etching, may be false even where they agree.", "doubt": "Whether rev-vdW-DF2 has a window rests on which adsorbates are assumed to crowd each other.", "rev-vdW-DF2": {"outcomes": {"50 °C": "no growth of Rh", "75 °C": "self-limited growth", "100 °C": "no growth of Rh", "125 to 325 °C": "self-limited growth", "350 °C": "unlimited growth, with solid Rh2P favoured", "375 to 650 °C": "unlimited growth, with solid C favoured"}, "°C": [100, 150, 200, 250, 300, 350, 400], "Rh in a cycle": [0.14, 2.2, 7.0, 7.0, 6.4, 0.78, 2.7], "Rh from the precursor alone": [0, 0, 0, 0, 0.012, 0.27, 1.6], "still_changing_in_the_last_cycle": "300 to 325 °C", "earlier_cycles_that_did_grow_where_the_last_doesn't,_if_ten_or_more": {"100 °C": 30}, "at_50_°C_where_the_cycles_give_no_growth": {"left_on_each_nm2": {"Cl*": 6.9}, "most_limiting_step": "None was confirmed. Making CH3OH* → CH3O* + H* ten times faster both ways raises the growth a few cycles later from 4.2e-06 to 0.27, the most of 15 tried that pile up no residue, but that gain fades. Over the last 20 of 200 more cycles the mean growth is 1.2e-05 with that haste, and 0.0029 without. No other step was followed so long."}}, "r²SCAN+rVV10": {"outcomes": {"50 to 125 °C": "no growth of Rh", "150 to 175 °C": "self-limited growth", "200 °C": "self-limited growth, with solid C favoured", "225 to 350 °C": "self-limited growth", "375 to 450 °C": "self-limited growth, with solid C favoured", "475 to 650 °C": "unlimited growth, with solid C favoured"}, "°C": [100, 150, 200, 250, 300, 350, 400], "Rh in a cycle": [0.039, 0.29, 6.4, 8.1, 8.2, 7.7, 1.7], "Rh from the precursor alone": [0, 0, 0, 0, 0, 0, 0.098], "still_changing_in_the_last_cycle": "375 °C", "at_125_°C_where_the_cycles_give_no_growth": {"left_on_each_nm2": {"Cl*": 6.9, "CO*": 0.76}, "most_limiting_step": "CH3OH* → CH3O* + H*, in the dose and purge of CH3OH. Its barrier on the bare face is 0.46 eV. Made ten times faster both ways, it raises the growth a few cycles later from 0.12 to 0.47, the most of 9 tried that pile up no residue. Over the last 20 of 200 more cycles the mean growth is 0.46 with that haste, and 0.12 without."}}, "optB88-vdW": {"outcomes": {"50 to 75 °C": "no growth of Rh", "100 to 300 °C": "self-limited growth", "325 to 375 °C": "self-limited growth, with solid C favoured", "400 to 650 °C": "unlimited growth, with solid C favoured"}, "°C": [100, 150, 200, 250, 300, 350, 400], "Rh in a cycle": [0.18, 3.0, 6.6, 6.9, 2.8, 1.7, 3.4], "Rh from the precursor alone": [0, 0, 0, 0, 0.015, 0.14, 1.4], "still_changing_in_the_last_cycle": "75 and 300 to 325 °C", "at_75_°C_where_the_cycles_give_no_growth": {"left_on_each_nm2": {"Cl*": 5.5, "CO*": 2.0, "H*": 0.11}, "most_limiting_step": "None was confirmed. Making CH3OH* → CH3O* + H* ten times faster both ways raises the growth a few cycles later from 0.13 to 0.22, the most of 12 tried that pile up no residue, but that gain fades. Over the last 20 of 200 more cycles the mean growth is 0.039 with that haste, and 0.098 without. No other step was followed so long."}}, "RPBE": {"outcomes": {"50 to 300 °C": "no growth of Rh", "325 to 650 °C": "unlimited growth"}, "°C": [100, 150, 200, 250, 300, 350, 400], "Rh in a cycle": [0, 0, 0, 0.011, 0.12, 0.99, 6.3], "Rh from the precursor alone": [0, 0, 0, 0.009, 0.11, 0.98, 6.2], "at_300_°C_where_the_cycles_give_no_growth": {"left_on_each_nm2": {"Cl*": 6.9}, "most_limiting_step": "2 Cl* → Cl2(g), in the dose and purge of [RhCl(PF3)2]2. Its barrier on the bare face is 3.73 eV. Made ten times faster both ways, it raises the growth a few cycles later from 0.12 to 0.49, the most of 4 tried that pile up no residue. Over the last 20 of 200 more cycles the mean growth is 0.49 with that haste, and 0.12 without."}}, "rev-vdW-DF2, if every adsorbate crowds every other": {"50 to 300 °C": "no growth of Rh", "325 to 375 °C": "unlimited growth", "400 to 650 °C": "unlimited growth, with solid C favoured"}, "rev-vdW-DF2, if a metal atom can join or leave the film with one halogen, as at a kink": {"50 °C": "no growth of Rh", "75 °C": "self-limited growth", "100 °C": "no growth of Rh", "125 to 325 °C": "self-limited growth", "350 °C": "unlimited growth, with solid Rh2P favoured", "375 to 650 °C": "unlimited growth, with solid C favoured"}}, "one_simulated_cycle": {"about": "Cycle 100 of rev-vdW-DF2's simulation at 225 °C, on each nm². Only the largest amounts are given.", "doses": [{"dose": "[RhCl(PF3)2]2", "gases_given_off_less_taken_up": {"PF3(g)": 14, "CO(g)": 10, "[RhCl(PF3)2]2(g)": -3.0, "RhCl(PF3)2(g)": -0.94}, "left_after_its_purge": {"Cl*": 7.0}}, {"dose": "CH3OH", "gases_given_off_less_taken_up": {"H2(g)": 68, "CH3OH(g)": -36, "CO(g)": 26, "HCl(g)": 7.0, "HCHO(g)": 0.0084}, "left_after_its_purge": {"CO*": 10}}]}, "simulated_window_up_to_400_°C": {"rev-vdW-DF2": "75 and 125 to 325 °C", "r²SCAN+rVV10": "150 to 175 and 225 to 350 °C", "optB88-vdW": "100 to 300 °C", "RPBE": "none", "agreement": "The functionals disagree on whether there is one.", "rev-vdW-DF2, if every adsorbate crowds every other": "none", "rev-vdW-DF2, if a metal atom can join or leave the film with one halogen, as at a kink": "75 and 125 to 325 °C", "self-limited growth, without the window's other conditions": {"rev-vdW-DF2": "75 and 125 to 325 °C", "r²SCAN+rVV10": "150 to 400 °C", "optB88-vdW": "100 to 375 °C", "RPBE": "none"}}}